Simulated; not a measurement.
{"formula": "ZrIrCu2", "space_group": "I4/mmm", "property": "electric field gradients and quadrupole couplings", "method": {"name": "r²SCAN", "program": "dft", "known_error": "These runs use's own PAW data, which differ from the ground state's."}, "notes": ["The gradients are for atoms at rest. Vzz is the tensor's principal value of largest size. A coupling is the size of eQVzz/h, for the isotope's tabulated quadrupole moment Q (Stone, IAEA, INDC(NDS)-0833, 2021).", "Spin–orbit coupling is left out, which can move the gradients at and beside Ir. In our tests it moved some heavy elements' by next to nothing, and Bi's in Bi₂Se₃ by over half."], "caution": "Some of these results are doubtful; see the notes after them.", "values": {"sites": {"Zr": {"Vzz_1e21_V_per_m2": 4.88, "asymmetry": 0.0, "isotope": "91Zr", "quadrupole_coupling_size_MHz": 20.8, "highest_NQR_line_MHz": 6.23}, "Ir": {"Vzz_1e21_V_per_m2": -30.6, "asymmetry": 0.0, "Vzz_axis": "along c", "isotope": "191Ir", "quadrupole_coupling_size_MHz": 604, "highest_NQR_line_MHz": 302}, "Cu": {"Vzz_1e21_V_per_m2": -1.96, "asymmetry": 0.0, "isotope": "63Cu", "quadrupole_coupling_size_MHz": 10.4, "highest_NQR_line_MHz": 5.21}}}, "structure": {"cell": {"a": 3.801, "c": 8.067}, "sites": [["Zr", "2a", 0, 0, 0], ["Ir", "2b", 0, 0, 0.5], ["Cu", "4d", 0, 0.5, 0.25]], "relaxed_in": "r²SCAN", "starting_structure": "a calculated one from the Alexandria database"}, "ground_state": {"method": "r²SCAN", "program": "dft", "energy_above_hull_meV_per_atom": 55, "magnetic_order": "none"}, "notes_on_the_results": {"notes": ["By Löwdin's projections in the DFT code, Ir's d orbitals hold 8.20 electrons, and dxy + dx²−y² − (dxz + dyz)/2 − dz² is −0.08, with z along the axis of Vzz. These counts move charge from anions to cations, so they compare only between sites with like neighbours, and to about 0.03 electron. A positive imbalance makes Vzz more positive, but uneven p orbitals, which aren't counted, often outweigh it.", "The gradient at Ir is less sure than the known error says.", "At Zr and Cu, a coarser mesh of k-points may change the gradient by up to a quarter, or by 0.04 × 10²¹ V/m² where it is small."]}, "run_times": {"this_property": ["r²SCAN single point with electric field gradients (4 atoms, 18,000 k-points): 55 s on 4 vCPUs (Intel Xeon).", "r²SCAN single point with electric field gradients on a coarser k-mesh as a check (4 atoms, 6,912 k-points): 86 s on 4 vCPUs (Intel Xeon).", "r²SCAN single point (4 atoms, 3,888 k-points): 21 s on 4 vCPUs (AMD EPYC).", "Together these used 11 vCPU-minutes."]}}